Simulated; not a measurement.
{"step": "SiCl2N(C(CH3)(NCH3))(CH3)* → SiClN(C(CH3)(NCH3))(CH3)* + Cl*", "face": "ScSi(010)", "about": "Part of a network of reactions for the thermal atomic layer deposition of ScSi on itself. The slab was cut from the crystal at rev-vdW-DF2's lattice (a = 3.975, b = 9.870, c = 3.658 Å), and is 7.6 Å thick, with its lowest 50% of atoms held and Sc and Si outermost. In rev-vdW-DF2 it had the lowest surface energy of 26 endings of 9 low-index faces that aren't polar, each in its smallest cell, at chemical potentials midway between those of the film's equilibria with its two neighbouring solids. In rev-vdW-DF2's tests of this slab with Cl, CO and an adatom, a finer k-mesh than the energies' moved an energy of adsorption by up to 0.01 eV (0.6%), a wider cell (where the site was the same) by 0.007 eV (0.3%), and more held layers by 0.02 eV (1.1%), where the percentages are of those energies' mean size. Its low work function can bring the program's warning of density in the vacuum, but 7.5 Å more vacuum moved the energies of HN(CH₃)₂, CH₃ and Br by at most 0.001 eV (0.1% of their binding).", "method": "Plane-wave PAW DFT in our DFT code. rev-vdW-DF2 made the structures and vibrations, from starts that learned potentials proposed, and r²SCAN+rVV10, optB88-vdW and RPBE are single points on those structures. optB88-vdW is close kin to rev-vdW-DF2, so their agreement shows little, and RPBE has no dispersion, so it binds large fragments too weakly. A star marks what is adsorbed. Each fragment is alone in its cell on a clean face, where a film that grows is crowded and rough. Energies are electronic, with no zero-point energy unless they say so. The slab is Sc32Si32, with its lowest 32 atoms held, in a cell of 1.16 nm² by 27.5 Å, with a dipole correction. Its k-mesh is 2×2 shifted for structures and 3×3 for energies, which are extrapolated from a Gaussian smearing of 0.2 eV. Each energy had a search for lower electronic states. rev-vdW-DF2's also tested for a magnet, and the other methods have spin only where it found one. Wavenumbers are with the slab held still, so by the reduced mass the stretch of a bond to one of its atoms is too low, by up to about half where that atom is much the lighter. Reactants and products are each at their lowest found, and apart, from runs that aren't among those timed here. Atoms count as bonded within 1.22 times the sum of their covalent radii plus 0.1 Å, and hollows of different stacking aren't told apart.", "search": "The learned potential PET-MAD began 18 scans and 40 guesses with the bonds half made, and refined the lowest, which it also tried at 24 other places. Another learned potential climbed from 32 copies of the lowest tops. DFT tried 3 of the lowest paths, and a lower one may exist. Moves between sites and conformers are taken to be faster than the step. One calculator jumped between all these structures, which is the likely cause of any warning on its trajectory's energy.", "known_errors": ["Against 15 barriers of small molecules on Ru, Rh, Ir and NiAl, derived from measurements (three are those of functionals that match molecular beams, one of them RPBE), the mean absolute error was 0.41 eV (46% of the mean size) in rev-vdW-DF2, 0.50 (55%) in r²SCAN+rVV10, 0.35 (39%) in optB88-vdW and 0.16 (18%) in RPBE. On average rev-vdW-DF2 put the 7 from the gas 0.56 eV (77%) too low, the 5 splittings on the surface 0.29 eV (31%) too low and the 3 recombinations 0.28 eV (22%) too high. In rev-vdW-DF2, 29 differences between them of over 0.2 eV (0.87 on average) were 58% off, and 86% had the right sign. So rev-vdW-DF2 missed our pass mark (0.2 eV and 25%, with differences under 50% off and 85% right in sign). RPBE met it. Trends between faces are barely tested. No measured case had a halogen, a precursor or a large ligand, or was on Mo or a silicide.", "A random 162 steps were searched again on PET-MAD alone, about three times as hard and from another seed. In rev-vdW-DF2 its top was over 0.1 eV lower (about 14% of a typical barrier) in 24, and that much higher in 11. Only 10 of the lower ones were converged saddles that lead to the products, and those were at most 0.5 eV lower.", "As a test of the program alone, VASP made r²SCAN+rVV10 single points on the same structures for 1099 steps of smaller fragments without spin. Its barriers differed from our DFT code's by a mean 0.004 eV (0.6% of their mean size), and by at most 0.03."], "outcome": "The top is a saddle that was converged on DFT's forces, with a negative curvature along its mode. DFT relaxations from its two sides gave the structures before and after it. Those could stop at 0.05 eV/Å, so either may be a shelf and no true minimum.", "top_above_the_reactants_eV": {"rev-vdW-DF2": 0.15, "r²SCAN+rVV10": 0.18, "optB88-vdW": 0.15, "RPBE": 0.17, "range": "0.03 eV, 18% of their mean size (0.03 eV without RPBE)"}, "reaction_energy_eV": {"rev-vdW-DF2": -1.1, "r²SCAN+rVV10": -1.15, "optB88-vdW": -1.14, "RPBE": -1.0, "range": "0.15 eV, 14% of their mean size (0.05 eV without RPBE)", "signs": "agree"}, "rates": {"about": "By transition-state theory, at kT/h over the highest in free energy of the top and the two sides, with no tunnelling, diffusion or count of equivalent paths. Where two fragments meet, a constant is per site, and is to be multiplied by both coverages. The adsorbate's atoms vibrate harmonically on a rigid slab, with imaginary modes and those under 50 cm⁻¹ raised to that, which understates the entropy of what is loosely bound.", "°C": [200, 300, 400], "forward": {"rev-vdW-DF2_zero_point_change_to_the_top_eV": -0.01, "rev-vdW-DF2_prefactor_over_the_top_at_300_°C_per_s": "2.3e+12", "log10_rate_constant_per_s": {"rev-vdW-DF2": [10.8, 11.1, 11.3], "r²SCAN+rVV10": [10.5, 10.8, 11.0], "optB88-vdW": [10.9, 11.1, 11.3], "RPBE": [10.6, 11.0, 11.2], "range": [0.4, 0.3, 0.3], "range_without_RPBE": [0.4, 0.3, 0.3]}}, "backward": {"rev-vdW-DF2_zero_point_change_to_the_top_eV": 0.05, "rev-vdW-DF2_prefactor_over_the_top_at_300_°C_per_s": "8.4e+12", "log10_rate_constant_per_s": {"rev-vdW-DF2": [-0.9, 1.5, 3.2], "r²SCAN+rVV10": [-1.8, 0.8, 2.6], "optB88-vdW": [-1.3, 1.2, 2.9], "RPBE": [0.0, 2.3, 3.9], "range": [1.8, 1.5, 1.3], "range_without_RPBE": [0.9, 0.7, 0.6]}}}, "in_rev-vdW-DF2": {"apart": {"SiCl2N(C(CH3)(NCH3))(CH3)*": "N to 1 Sc (×2); Si to 1 Sc and 1 Si; Cl to 1 Sc", "SiClN(C(CH3)(NCH3))(CH3)*": "N to 1 Sc (×2); C to 2 Sc; Si to 3 Sc and 1 Si; Cl to 1 Sc", "Cl*": "Cl to 2 Sc"}, "along_the_path": {"before": {"eV_against_the_top_on_the_structures_mesh": -0.05, "parting_Si16–Cl17_Å": 2.31, "bonded": "N to 1 Sc (×2); C to 1 Sc; Si to 2 Sc and 1 Si; Cl to 1 Sc"}, "top": {"eV_against_the_top_on_the_structures_mesh": 0.0, "parting_Si16–Cl17_Å": 2.7, "bonded": "N to 1 Sc (×2); Si to 2 Sc and 1 Si; Cl to 1 Sc"}, "after": {"eV_against_the_top_on_the_structures_mesh": -1.22, "parting_Si16–Cl17_Å": 5.94, "bonded": "N to 1 Sc (×2); Si to 3 Sc and 1 Si; Cl to 1 Sc (×2)"}}, "at_the_top": {"bonds_to_the_slab_Å": {"N5–Sc(s)": [2.25], "N11–Sc(s)": [2.43], "Si16–Sc(s)": [2.61, 3.19], "Si16–Si(s)": [2.79], "Cl17–Sc(s)": [2.48]}, "own_bonds_Å": {"C1–N5": 1.47, "N5–C6": 1.3, "C6–C7": 1.5, "C6–N11": 1.41, "N11–C12": 1.49, "N11–Si16": 1.95, "Si16–Cl17": 2.7, "Si16–Cl18": 2.21}, "bader_charge_e": -1.29, "bader_charges_e": {"C1": 0.3, "N5": -1.2, "C6": 0.98, "C7": 0.01, "N11": -1.35, "C12": 0.25, "Si16": 0.97, "Cl17": -0.69, "Cl18": -0.74}, "work_function_eV": {"clean": 2.93, "with_it": 3.25}, "d_band_centre_of_the_bonded_atoms_when_clean_eV": 1.38, "largest_move_of_a_slab_atom_Å": 0.22, "wavenumbers_cm-1": "89i 43 50 69 78 83 102 116 128 132 156 185 206 210 249 255 280 299 312 380 394 410 510 552 601 790 927 996 1013 1062 1077 1084 1112 1142 1252 1347 1382 1390 1400 1414 1420 1444 1460 1486 1569 2845 2897 2944 2949 2953 2986 2993 3004 3075", "structure_Å": "C1 0.00 0.00 3.02; H2 0.65 -0.51 2.29; H3 -0.34 -0.75 3.75; H4 0.63 0.75 3.53; N5 -1.14 0.60 2.31; C6 -2.03 1.25 2.99; C7 -1.91 1.54 4.45; H8 -2.85 1.28 4.97; H9 -1.73 2.62 4.62; H10 -1.09 1.00 4.92; N11 -3.22 1.65 2.34; C12 -3.91 2.80 2.98; H13 -4.78 3.09 2.35; H14 -3.23 3.66 3.05; H15 -4.33 2.57 3.98; Si16 -4.48 0.21 2.02; Cl17 -3.01 -1.98 2.58; Cl18 -5.18 0.05 4.10; Sc(s) -0.79 0.14 0.14; Sc(s) -3.64 2.67 0.18; Si(s) -3.43 0.08 -0.56; Sc(s) -6.14 0.10 0.00; Sc(s) -3.23 -2.54 0.18"}}, "run_times": ["a search for a fragment's poses with the learned potential PET-MAD (82 atoms): 980 s on 16 vCPUs (AMD EPYC).", "a search for a step's saddles with the learned potential PET-MAD (82 atoms): 821 s on 16 vCPUs (Intel Xeon).", "rev-vdW-DF2 search for a saddle and its ends in our DFT code, with the learned potential PET-MAD choosing the steps (82 atoms): 1,595 s on 16 vCPUs (AMD EPYC).", "rev-vdW-DF2 relaxation of a slab in our DFT code (64 atoms): 66 s on 16 vCPUs (Intel Xeon).", "rev-vdW-DF2 single point on a slab in our DFT code, with a search for lower electronic states, 3 runs (64 to 82 atoms): 44 to 457 s each on 16 vCPUs (Intel Xeon).", "r²SCAN+rVV10 single point on a slab in our DFT code, with a search for lower electronic states, 2 runs (64 to 82 atoms): 194 to 309 s each on 16 vCPUs (AMD EPYC, Intel Xeon).", "optB88-vdW single point on a slab in our DFT code, with a search for lower electronic states, 2 runs (64 to 82 atoms): 57 to 103 s each on 16 vCPUs (Intel Xeon).", "RPBE single point on a slab in our DFT code, with a search for lower electronic states, 2 runs (64 to 82 atoms): 34 to 38 s each on 16 vCPUs (AMD EPYC).", "searches for saddles and their ends with a learned potential, and not DFT (82 atoms): 48 s on one shared H100.", "rev-vdW-DF2 force constants of an adsorbate by finite differences in our DFT code, 3 runs (82 atoms): 503 to 1,251 s each on 16 vCPUs (AMD EPYC, Intel Xeon)."]}